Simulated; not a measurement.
{"material": "amorphous SiO₂/largely crystalline HfO₂ with an oxide layer of 75% Dy and 25% Sc", "family": "dipole layers between amorphous silica and largely crystalline hafnia", "design": {"dopant": "Sc", "codopant": "Dy", "share": 75}, "added_cations_1e14_per_cm2": {"Dy": 5.44, "Sc": 1.81}, "method": "Learned potentials made this structure. NEP89 quenched the two films, and PET-MAD relaxed them, and then, with every mass set to 25 u, melted the middle of the stack at 5000 K, held it at 3200 K for 4.5 ps, cooled it to 1400 K in 9 ps and then to 100 K, and relaxed it. r²SCAN in our DFT code at 500 eV (PAW, Γ point, dipole correction) then relaxed it for up to 12 steps, towards 0.12 eV/Å. Atoms tagged 0 stayed where the potentials put them, and those tagged 2 moved as one body. The undoped stacks' and crystalline oxides' values were calculated beforehand in our DFT code, with the same PAW files. A threshold shift is the vacuum step of a blank, which is the same stack with a layer of HfO₂, less this stack's. The learned potential is poor for open 4f shells, so it melted Y in place of Dy, and only the DFT relaxation tells the two apart. There Dy is trivalent, with its 4f electrons held in the core, so their levels are left out of the gap.", "check_against_measurements": "This method missed its check: for six elements, differences between mean shifts were 0.32 V off, where 0.25 was allowed and predicting no change gives 0.44. That supports a large change's direction, and not its size. The other quantities are unchecked. Measured with Dy alone, in other stacks: about −0.25 V from a 1 nm cap, of which an unknown share reached the interface (Van Elshocht et al., Journal of Vacuum Science and Technology B 27, 209, 2009). Measured with Sc alone, in other stacks: −0.05 V for a whole film of its oxide, with fixed charge taken out (Adachi et al., ECS Transactions 11(4), 157, 2007).", "limits": "There is no silicon channel, gate metal or fixed charge, and the layer was put at the interface by hand. The potentials have no explicit long-range electrostatics. PET-MAD's energies favour large dipoles more than r²SCAN's do, so it probably exaggerates differences between layers. The slab's free faces can set its gap. The melt's height is fixed by an assumed volume for each oxide, which the added thickness mostly repeats.", "note": "This is one small glass. Its step scatters from glass to glass by 0.6 to 1.2 V, depending on the layer, so only the mean of many is a prediction. A state's shares are as our DFT code divides it among the atoms, and another division would give other shares.", "caution": "Some of these results are doubtful; see the notes after them.", "zero_of_the_shifts": "The blank only adds HfO₂ to HfO₂, which should shift nothing, yet its vacuum step lies 0.26 ± 0.05 V from that of the stack with no layer, for an unknown cause. So the zero of these shifts is unsure by about that much, and those from the blank were mostly more negative than the measured ones.", "threshold_shift_of_all_cells_V": {"mean": -0.432, "standard_error": 0.078, "cells": 127, "mean_from_the_stack_with_no_layer": -0.169}, "r2SCAN": {"vacuum_step_hafnia_less_silica_eV": -2.013, "slab_gap_eV": 4.125, "highest_filled_state_shares": {"O": 0.95, "Si": 0.02, "Hf": 0.01, "Dy": 0.02, "Sc": 0.0}, "lowest_empty_state_shares": {"O": 0.41, "Si": 0.0, "Hf": 0.58, "Dy": 0.01, "Sc": 0.0}, "threshold_shift_V": 0.191, "largest_force_left_eV_per_angstrom": 0.097, "dopants": {"Dy": {"effective_coordination_number": 5.33, "oxygen_bond_angstrom": 2.263, "share_of_its_oxygens_on_Si": 0.24, "share_of_its_oxygens_on_Hf": 0.64}, "Sc": {"effective_coordination_number": 4.57, "oxygen_bond_angstrom": 2.039, "share_of_its_oxygens_on_Si": 0.1, "share_of_its_oxygens_on_Hf": 0.6}}, "Si_O_Si_bridges": 45, "oxygens_on_one_Si": 6, "O_O_bonds": 0}, "structure_from_the_learned_potentials": {"cell_angstrom": [10.5, 10.5, 29.0], "elements": "O O Si O O O O O O Si Si Si Si O O Si O Si O O O Si Si O O Si O O Si O O O O Si O Si Si O O Si O O O O O O O O Si O O O Si O O O O Si Si Si Si O Si Si O O O O O Si O O Hf O O Hf O Hf Hf O O O Hf Hf O O Hf O Hf O Hf O O O Hf O Hf O O O O O Hf O O O O O O O O O O O O O O O O Hf O O Hf Hf O O O Hf O O Hf Hf O O O Hf O O Hf Hf O Hf Hf Hf O O O O O O O Dy Sc O O O Sc Dy O Dy Dy O Dy Dy", "tags": "11001001010010001110111011101010100111100110100101100101011000010011101021212121212121112222221211111221222211121111211111121122221122221221212211111111111111111111", "positions_angstrom": [[2.865, 4.408, 8.734], [4.371, 8.407, 9.825], [0.344, 5.976, 6.111], [9.718, 9.804, 5.3], [3.743, 1.875, 12.546], [4.152, 6.838, 7.798], [7.251, 0.693, 5.184], [0.573, 4.504, 10.154], [0.529, 8.757, 7.418], [6.67, 10.419, 11.29], [0.458, 9.596, 8.79], [3.5, 6.407, 6.371], [5.297, 5.561, 11.595], [6.832, 5.11, 6.661], [0.654, 3.058, 7.843], [5.507, 4.121, 6.53], [6.79, 10.391, 9.67], [9.257, 8.788, 11.127], [7.853, 5.657, 9.027], [6.113, 8.684, 7.804], [1.954, 2.352, 9.868], [4.338, 3.998, 9.306], [8.107, 5.877, 10.612], [4.323, 5.068, 5.914], [0.15, 8.741, 12.019], [1.49, 9.364, 11.312], [7.976, 0.388, 14.512], [5.189, 3.599, 8.038], [0.691, 1.374, 9.938], [5.562, 2.706, 5.658], [6.799, 6.104, 11.513], [8.28, 10.356, 7.387], [6.304, 1.445, 11.806], [6.818, 10.139, 8.07], [4.544, 0.043, 5.268], [1.493, 3.688, 9.084], [6.883, 1.425, 15.177], [5.517, 9.416, 11.87], [9.592, 9.421, 9.665], [5.759, 1.071, 5.821], [3.595, 9.379, 7.418], [4.47, 6.888, 12.098], [4.597, 2.738, 10.263], [9.48, 6.137, 7.041], [8.636, 0.414, 18.122], [8.721, 3.647, 7.391], [3.735, 7.748, 5.409], [1.604, 8.939, 9.742], [0.486, 8.895, 5.784], [9.841, 2.209, 10.281], [8.921, 7.238, 10.879], [1.92, 6.02, 6.589], [4.563, 8.34, 8.222], [8.745, 4.527, 11.217], [1.916, 9.595, 5.34], [4.804, 5.318, 10.086], [0.292, 7.362, 5.215], [4.332, 8.392, 11.446], [4.989, 2.506, 11.816], [8.717, 0.44, 5.916], [3.476, 9.358, 5.79], [0.119, 4.393, 5.632], [10.071, 3.192, 6.627], [10.065, 3.613, 11.139], [9.642, 1.796, 5.914], [0.574, 0.648, 8.414], [2.89, 8.975, 11.996], [1.084, 0.439, 11.218], [6.518, 0.622, 16.596], [8.234, 5.179, 7.528], [8.107, 9.744, 11.79], [5.866, 0.78, 7.417], [6.644, 5.97, 22.289], [10.204, 5.757, 20.083], [4.896, 7.084, 21.998], [8.468, 4.421, 19.698], [6.643, 4.597, 23.761], [5.096, 4.248, 19.534], [1.397, 3.306, 23.389], [10.141, 0.476, 20.204], [3.146, 4.598, 23.76], [6.718, 0.088, 20.01], [8.396, 8.557, 23.385], [6.786, 1.728, 18.418], [1.398, 9.812, 21.803], [5.201, 8.272, 18.502], [1.456, 4.429, 19.693], [10.205, 8.451, 19.92], [3.144, 5.97, 22.287], [3.145, 9.847, 23.761], [10.146, 0.724, 22.285], [10.145, 4.6, 23.762], [3.146, 2.156, 23.816], [6.646, 7.406, 23.814], [1.464, 9.557, 19.731], [1.397, 4.561, 21.806], [10.148, 7.176, 18.294], [1.493, 8.12, 18.261], [3.499, 10.15, 17.744], [5.471, 2.068, 14.724], [3.379, 7.699, 16.554], [8.394, 4.562, 21.806], [8.396, 3.306, 23.389], [1.22, 2.978, 18.103], [10.146, 2.158, 23.813], [3.145, 7.406, 23.812], [4.896, 1.835, 21.999], [10.146, 7.409, 23.813], [0.979, 0.738, 15.012], [1.427, 5.571, 17.9], [10.128, 8.228, 16.494], [8.394, 9.811, 21.801], [8.22, 8.191, 18.386], [6.836, 3.075, 20.002], [4.903, 1.282, 18.863], [8.568, 3.004, 18.034], [8.395, 7.086, 21.998], [3.182, 8.5, 20.053], [6.718, 5.66, 19.972], [1.714, 4.185, 16.376], [10.429, 3.827, 15.57], [3.09, 4.846, 15.242], [10.153, 1.793, 18.652], [6.645, 0.721, 22.289], [3.256, 3.29, 19.51], [2.921, 0.55, 20.187], [10.145, 9.85, 23.755], [1.397, 8.557, 23.385], [4.895, 9.808, 21.804], [1.397, 1.838, 21.998], [8.55, 9.632, 19.731], [2.969, 1.621, 18.251], [4.896, 4.559, 21.804], [6.646, 2.156, 23.815], [6.646, 9.848, 23.76], [4.896, 8.554, 23.388], [3.032, 5.766, 20.137], [8.395, 1.837, 21.998], [3.145, 0.721, 22.29], [3.346, 7.12, 18.478], [1.395, 7.086, 21.997], [4.676, 9.873, 19.636], [10.144, 5.972, 22.29], [4.896, 3.305, 23.387], [5.775, 3.344, 17.717], [8.762, 5.608, 17.934], [3.109, 2.542, 16.43], [4.678, 5.588, 18.027], [6.561, 8.247, 16.074], [7.924, 2.688, 15.324], [3.542, 9.873, 15.039], [1.702, 9.333, 16.267], [8.524, 4.291, 16.329], [6.885, 5.294, 15.931], [10.168, 3.209, 20.071], [5.266, 4.103, 12.388], [4.769, 9.118, 16.379], [5.058, 4.104, 15.746], [10.491, 3.154, 12.604], [6.658, 6.696, 17.659], [8.264, 9.436, 16.247], [1.136, 0.404, 18.1], [9.874, 1.964, 14.239], [3.158, 1.322, 14.452]]}, "structure_after_r2SCAN": {"cell_angstrom": [10.5, 10.5, 29.0], "elements": "O O Si O O O O O O Si Si Si Si O O Si O Si O O O Si Si O O Si O O Si O O O O Si O Si Si O O Si O O O O O O O O Si O O O Si O O O O Si Si Si Si O Si Si O O O O O Si O O Hf O O Hf O Hf Hf O O O Hf Hf O O Hf O Hf O Hf O O O Hf O Hf O O O O O Hf O O O O O O O O O O O O O O O O Hf O O Hf Hf O O O Hf O O Hf Hf O O O Hf O O Hf Hf O Hf Hf Hf O O O O O O O Dy Sc O O O Sc Dy O Dy Dy O Dy Dy", "tags": "11001001010010001110111011101010100111100110100101100101011000010011101021212121212121112222221211111221222211121111211111121122221122221221212211111111111111111111", "positions_angstrom": [[2.889, 4.443, 8.747], [4.39, 8.427, 9.824], [0.344, 5.976, 6.111], [9.718, 9.804, 5.3], [3.977, 2.004, 12.716], [4.152, 6.838, 7.798], [7.251, 0.693, 5.184], [0.594, 4.53, 10.116], [0.529, 8.757, 7.418], [6.711, 10.432, 11.276], [0.458, 9.596, 8.79], [3.5, 6.407, 6.371], [5.386, 5.624, 11.549], [6.832, 5.11, 6.661], [0.654, 3.058, 7.843], [5.507, 4.121, 6.53], [6.81, 10.39, 9.664], [9.296, 8.796, 11.134], [7.896, 5.654, 9.036], [6.113, 8.684, 7.804], [1.987, 2.368, 9.834], [4.359, 4.026, 9.311], [8.184, 5.9, 10.61], [4.323, 5.068, 5.914], [0.182, 8.792, 12.029], [1.528, 9.375, 11.302], [8.66, 0.792, 14.719], [5.189, 3.599, 8.038], [0.73, 1.386, 9.934], [5.562, 2.706, 5.658], [6.867, 6.219, 11.467], [8.28, 10.356, 7.387], [6.401, 1.478, 11.758], [6.818, 10.139, 8.07], [4.544, 0.043, 5.268], [1.516, 3.705, 9.059], [7.546, 1.813, 15.384], [5.535, 9.463, 11.871], [9.598, 9.434, 9.67], [5.759, 1.071, 5.821], [3.595, 9.379, 7.418], [4.525, 6.917, 12.079], [4.591, 2.78, 10.299], [9.48, 6.137, 7.041], [9.35, 0.812, 18.32], [8.721, 3.647, 7.391], [3.735, 7.748, 5.409], [1.606, 8.931, 9.738], [0.486, 8.895, 5.784], [9.904, 2.227, 10.359], [9.045, 7.229, 10.878], [1.92, 6.02, 6.589], [4.563, 8.34, 8.222], [8.791, 4.549, 11.246], [1.916, 9.595, 5.34], [4.88, 5.349, 10.052], [0.292, 7.362, 5.215], [4.366, 8.423, 11.44], [5.132, 2.582, 11.807], [8.717, 0.44, 5.916], [3.476, 9.358, 5.79], [0.119, 4.393, 5.632], [10.071, 3.192, 6.627], [10.135, 3.662, 11.156], [9.642, 1.796, 5.914], [0.574, 0.648, 8.414], [2.922, 8.981, 11.996], [1.167, 0.455, 11.198], [7.201, 1.024, 16.812], [8.234, 5.179, 7.528], [8.119, 9.722, 11.79], [5.866, 0.78, 7.417], [7.345, 6.402, 22.511], [10.896, 6.182, 20.31], [5.596, 7.516, 22.22], [9.172, 4.833, 19.915], [7.344, 5.029, 23.983], [5.815, 4.648, 19.76], [2.098, 3.739, 23.611], [10.831, 0.907, 20.421], [3.847, 5.03, 23.982], [7.426, 0.5, 20.217], [9.096, 8.989, 23.607], [7.488, 2.131, 18.629], [2.099, 10.244, 22.024], [5.907, 8.679, 18.733], [2.155, 4.845, 19.911], [10.902, 8.875, 20.149], [3.845, 6.402, 22.508], [3.846, 10.279, 23.983], [10.846, 1.156, 22.507], [10.846, 5.032, 23.984], [3.846, 2.589, 24.038], [7.346, 7.839, 24.036], [2.162, 9.965, 19.965], [2.098, 4.993, 22.027], [10.846, 7.587, 18.53], [2.201, 8.513, 18.517], [4.23, 10.573, 17.958], [6.127, 2.429, 14.907], [4.063, 8.094, 16.808], [9.094, 4.994, 22.028], [9.096, 3.738, 23.611], [1.936, 3.372, 18.334], [10.846, 2.591, 24.035], [3.845, 7.838, 24.034], [5.596, 2.267, 22.22], [10.846, 7.842, 24.035], [1.643, 1.129, 15.289], [2.082, 5.956, 18.112], [10.83, 8.634, 16.74], [9.094, 10.243, 22.023], [8.917, 8.6, 18.614], [7.548, 3.477, 20.223], [5.608, 1.71, 19.11], [9.266, 3.412, 18.248], [9.096, 7.518, 22.219], [3.891, 8.932, 20.288], [7.429, 6.071, 20.194], [2.397, 4.57, 16.591], [11.127, 4.183, 15.747], [3.784, 5.274, 15.512], [10.859, 2.203, 18.858], [7.346, 1.153, 22.51], [3.962, 3.722, 19.738], [3.616, 0.973, 20.403], [10.845, 10.282, 23.977], [2.097, 8.989, 23.607], [5.596, 10.24, 22.026], [2.098, 2.27, 22.22], [9.254, 10.048, 19.946], [3.679, 2.033, 18.486], [5.597, 4.991, 22.025], [7.347, 2.589, 24.036], [7.347, 10.28, 23.982], [5.597, 8.986, 23.609], [3.701, 6.196, 20.362], [9.096, 2.27, 22.219], [3.846, 1.153, 22.511], [4.068, 7.538, 18.731], [2.096, 7.519, 22.218], [5.382, 10.291, 19.849], [10.845, 6.404, 22.511], [5.597, 3.738, 23.609], [6.467, 3.742, 17.948], [9.463, 6.007, 18.149], [3.83, 2.96, 16.669], [5.392, 5.996, 18.274], [7.273, 8.642, 16.308], [8.569, 3.083, 15.568], [4.205, 10.22, 15.26], [2.392, 9.711, 16.528], [9.223, 4.697, 16.529], [7.565, 5.673, 16.182], [10.87, 3.623, 20.279], [5.449, 4.17, 12.327], [5.458, 9.484, 16.574], [5.741, 4.47, 15.991], [10.676, 3.322, 12.619], [7.366, 7.096, 17.887], [8.971, 9.828, 16.46], [1.846, 0.798, 18.331], [10.504, 2.32, 14.458], [3.804, 1.672, 14.734]]}, "notes_on_the_results": {"known_limit": "Where our DFT code holds a lanthanide's 4f shell in the core, it uses pslibrary's PAW files with an added f projector. That projector was set by agreement with VASP, so a repeat in VASP isn't wholly independent. "}, "run_times": ["melt and quench of 2 cells with the learned potential PET-MAD, 64 runs (164 atoms): 2,870 to 5,125 s each on 4 vCPUs (AMD EPYC).", "r²SCAN relaxation in our DFT code, 128 runs (164 atoms): 122 to 1,159 s each on 16 vCPUs (AMD EPYC, Intel Xeon).", "HSE06 single point in our DFT code, 4 runs (164 atoms): 461 to 818 s each on 16 vCPUs (AMD EPYC, Intel Xeon)."]}